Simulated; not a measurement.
{"material": "amorphous Zr₅₂Ta₃₈Al₁₀ oxide", "family": "amorphous high-κ oxides", "design": {"base": "Zr", "second": "Ta", "second_percent": 38, "third": "Al", "third_percent": 10, "fourth": null, "fourth_percent": 0, "nitrogen": 0}, "nominal_atomic_percent": {"Al": 3.18, "O": 68.15, "Ta": 12.1, "Zr": 16.56}, "method": "One cell of this glass, which learned potentials quenched from the melt and DFT then relaxed. One cell's values scatter about the glass's. Springs kept the hot anions from pairing. So fast a quench leaves more disorder than a real glass has, and the composition may really crystallise or unmix. VASP then calculated the cells in r²SCAN+rVV10 at one k-point, without spin. A cell counts as relaxed if no force is over 0.15 eV/Å. A learned potential proposes how the ions follow a strain or a field, and directions in which it slides are pinned. That can leave one cell's modulus a fifth too high. The moduli are Voigt's averages, an upper bound. Neighbours are counted within 1.32 times the cation's usual distance to its three nearest anions, and their means are over the cations. The mean bond length averages each kind of bond's median. The formation energy is from the elements' crystals and molecules, whose runs had their own cutoff and k-meshes, with no correction. The electrons' responses are plain r²SCAN's. The spectrum is of independent electrons on a finer mesh, with the empty bands raised by HSE06's shift. Tauc's line is fitted where α is 30,000 to 200,000 per cm, and no gap is given where it ends well below the cells' lowest transitions. The index is at 633 nm, from ε∞ in a finite field, with that spectrum's dispersion.", "check_against_measurements": {"summary": "Against measurements on dense films and bulk glasses of oxides and oxynitrides, this method's mean error, and its root-mean-square error in a change, were: density 1% low and 5% (45 cases); Young's modulus 18% low and 21% (29 cases); index 1% high and 3% (34 cases); dielectric constant κ 3% low and 37% (76 cases); Tauc gap 13% low and 23% (31 cases, and 1 with no value). Over amorphous materials of all sorts, they were 1% high and 2% for 50 bond lengths, and 1% high and 13% for 53 coordination numbers. No formation energy or thermal conductivity was compared.", "properties": {"density": {"bar": "met", "least_change_taken_as_resolved": "12%"}, "Young's modulus": {"bar": "missed, with an error in a change of 21% (23% among films), against a bar of 11% and 64% for predicting no change", "least_change_taken_as_resolved": "26%"}, "refractive index": {"bar": "missed, with an error in a change of 4.1% among films, against a bar of 3.5% and 19% for predicting no change", "least_change_taken_as_resolved": "7%"}, "dielectric constant κ": {"bar": "missed, with an error in a change of 37% (45% among films), against a bar of 15% and 90% for predicting no change", "least_change_taken_as_resolved": "57%"}, "Tauc gap": {"bar": "missed, with an error in a change of 23%, against a bar of 9% and 39% for predicting no change", "least_change_taken_as_resolved": "26%"}, "mean bond length": {"bar": "missed, with an error in a change of 2.7% among films, against a bar of 2% and 22% for predicting no change", "least_change_taken_as_resolved": "4%"}, "mean coordination number": {"bar": "missed, with an error in a change of 13% (15% among films), against a bar of 10% and 69% for predicting no change", "least_change_taken_as_resolved": "17%"}}}, "known_limit": "In the comparison with measurements, five of nine films with much La or Zr had a calculated κ of 1.6 to 1.8 times the measured one, though two of LaLuO₃ had a third too little. So a rise in κ that comes from adding either may not be real.", "atoms_in_the_cell": {"Al": 3, "O": 69, "Ta": 13, "Zr": 16}, "density_g_per_cm3": 6.215, "youngs_modulus_gpa": 93.407, "mean_coordination": 6.0, "mean_bond_length_angstrom": 2.05, "formation_energy_ev_per_atom": -3.319, "bulk_modulus_gpa": 103.138, "shear_modulus_gpa": 34.619, "failures": [], "structure_from_the_learned_potential": {"cubic_cell_side_angstrom": 11.035, "positions_angstrom": {"Al": [[6.941, 0.138, 3.031], [7.359, 5.426, 4.489], [0.98, 3.325, 1.604]], "O": [[3.449, 9.468, 6.992], [4.15, 2.983, 5.821], [8.862, 3.986, 4.403], [7.407, 5.513, 0.05], [7.661, 6.153, 8.659], [4.382, 9.227, 1.947], [2.068, 5.772, 10.265], [1.649, 7.963, 5.601], [10.278, 1.726, 1.776], [10.281, 9.745, 3.084], [1.967, 10.183, 0.928], [9.24, 1.916, 5.684], [2.887, 0.439, 3.807], [10.223, 4.458, 8.553], [10.473, 9.927, 8.526], [0.326, 3.341, 10.923], [1.58, 9.414, 3.667], [1.821, 4.445, 7.769], [0.342, 8.23, 10.199], [9.131, 10.03, 5.356], [5.057, 3.597, 8.064], [6.881, 9.576, 3.814], [8.214, 1.271, 3.252], [0.407, 1.121, 9.822], [2.898, 10.051, 9.664], [6.756, 7.582, 1.361], [5.195, 0.679, 7.996], [1.883, 4.839, 1.632], [4.222, 6.355, 2.697], [2.884, 2.581, 8.987], [2.014, 7.357, 1.51], [7.28, 10.461, 1.449], [5.98, 4.508, 4.0], [5.47, 1.04, 3.146], [3.717, 3.347, 3.147], [4.177, 0.791, 0.802], [10.461, 10.618, 0.575], [8.785, 3.168, 10.732], [9.314, 8.27, 1.132], [2.614, 0.959, 6.664], [10.634, 2.142, 7.601], [1.872, 1.814, 1.817], [7.758, 5.133, 6.207], [8.057, 0.114, 7.705], [2.719, 5.634, 4.831], [5.311, 5.824, 9.04], [5.146, 5.604, 6.253], [4.106, 8.301, 4.569], [7.781, 3.661, 8.195], [3.116, 6.606, 7.678], [8.268, 5.96, 3.015], [8.261, 8.424, 7.315], [5.665, 8.135, 8.287], [8.543, 0.563, 10.378], [6.711, 7.17, 4.697], [5.539, 9.654, 10.285], [4.165, 4.475, 10.996], [9.34, 7.538, 4.914], [4.291, 7.278, 11.022], [10.88, 4.902, 5.726], [10.927, 7.042, 7.576], [9.649, 6.372, 10.307], [0.399, 7.08, 3.68], [0.436, 10.185, 5.976], [0.141, 1.101, 4.074], [6.126, 9.451, 6.298], [10.996, 3.667, 3.065], [10.253, 5.739, 1.597], [7.941, 8.839, 9.93]], "Ta": [[8.481, 6.573, 1.213], [7.749, 8.687, 5.505], [9.702, 2.198, 3.783], [6.359, 4.988, 7.621], [3.42, 5.822, 0.979], [3.758, 1.527, 2.596], [4.254, 4.416, 4.65], [8.593, 9.919, 0.346], [9.973, 1.661, 10.989], [10.772, 8.851, 4.611], [3.944, 1.942, 7.513], [8.659, 4.725, 9.631], [3.949, 10.065, 0.261]], "Zr": [[0.81, 3.052, 8.896], [0.984, 10.14, 10.073], [1.374, 6.152, 6.623], [0.791, 10.996, 2.431], [2.414, 10.249, 5.54], [4.429, 7.855, 6.671], [9.852, 0.24, 6.966], [6.066, 7.431, 10.15], [10.264, 5.442, 3.71], [3.49, 4.879, 9.022], [2.458, 7.435, 3.605], [9.714, 7.992, 8.709], [5.628, 8.118, 3.022], [9.388, 3.758, 6.584], [0.598, 6.591, 0.297], [6.461, 10.098, 8.225]]}}, "structure_relaxed_by_dft": {"cubic_cell_side_angstrom": 11.011, "positions_angstrom": {"Al": [[6.917, 0.146, 3.03], [7.334, 5.433, 4.487], [0.974, 3.341, 1.6]], "O": [[3.436, 9.424, 6.978], [4.123, 2.984, 5.782], [8.842, 3.976, 4.407], [7.37, 5.498, 0.044], [7.661, 6.146, 8.639], [4.381, 9.22, 1.941], [2.06, 5.753, 10.228], [1.605, 7.95, 5.567], [10.23, 1.692, 1.796], [10.268, 9.741, 3.064], [1.98, 10.169, 0.928], [9.202, 1.908, 5.683], [2.858, 0.442, 3.752], [10.198, 4.442, 8.536], [10.44, 9.894, 8.516], [0.315, 3.331, 10.915], [1.586, 9.394, 3.654], [1.83, 4.421, 7.725], [0.339, 8.19, 10.187], [9.114, 10.018, 5.337], [5.048, 3.588, 8.024], [6.862, 9.569, 3.823], [8.181, 1.271, 3.274], [0.402, 1.116, 9.799], [2.89, 10.013, 9.632], [6.748, 7.57, 1.361], [5.168, 0.681, 7.97], [1.846, 4.869, 1.622], [4.23, 6.34, 2.708], [2.877, 2.579, 8.978], [2.035, 7.355, 1.506], [7.258, 10.43, 1.463], [5.98, 4.491, 3.981], [5.446, 1.046, 3.152], [3.708, 3.378, 3.091], [4.183, 0.816, 0.768], [10.445, 10.586, 0.566], [8.761, 3.148, 10.723], [9.326, 8.23, 1.143], [2.606, 0.952, 6.626], [10.634, 2.136, 7.57], [1.86, 1.828, 1.793], [7.75, 5.151, 6.197], [8.048, 0.112, 7.689], [2.7, 5.636, 4.813], [5.306, 5.803, 9.021], [5.12, 5.592, 6.227], [4.085, 8.313, 4.561], [7.759, 3.647, 8.172], [3.119, 6.6, 7.652], [8.258, 5.96, 3.032], [8.25, 8.405, 7.304], [5.678, 8.112, 8.273], [8.512, 0.54, 10.362], [6.673, 7.164, 4.698], [5.537, 9.64, 10.259], [4.16, 4.46, 10.979], [9.316, 7.522, 4.915], [4.28, 7.26, 10.993], [10.864, 4.894, 5.711], [10.892, 7.018, 7.549], [9.622, 6.331, 10.309], [0.381, 7.077, 3.633], [0.439, 10.145, 5.97], [0.156, 1.094, 4.105], [6.11, 9.437, 6.292], [10.983, 3.641, 3.07], [10.222, 5.677, 1.603], [7.931, 8.79, 9.924]], "Ta": [[8.463, 6.546, 1.218], [7.735, 8.681, 5.5], [9.69, 2.184, 3.784], [6.347, 4.983, 7.601], [3.437, 5.811, 0.986], [3.752, 1.548, 2.562], [4.244, 4.425, 4.623], [8.581, 9.88, 0.365], [9.948, 1.637, 10.975], [10.753, 8.831, 4.597], [3.923, 1.951, 7.488], [8.633, 4.695, 9.624], [3.936, 10.056, 0.252]], "Zr": [[0.809, 3.045, 8.886], [0.97, 10.096, 10.042], [1.374, 6.135, 6.606], [0.817, 10.988, 2.445], [2.424, 10.219, 5.519], [4.463, 7.842, 6.646], [9.848, 0.24, 6.95], [6.072, 7.408, 10.125], [10.246, 5.428, 3.713], [3.473, 4.884, 8.992], [2.447, 7.431, 3.591], [9.685, 7.952, 8.701], [5.619, 8.116, 3.018], [9.365, 3.747, 6.573], [0.6, 6.553, 0.331], [6.443, 10.101, 8.228]]}}, "run_times": ["melt and quench on the learned potential PET-MAD-S 1.6 (with VASP's single points, to correct its pressure), 6 runs (97 to 104 atoms): 5,026 to 9,504 s each on 4 vCPUs (AMD EPYC).", "r²SCAN+rVV10 relaxation in VASP, 6 runs (97 to 104 atoms): 320 to 1,723 s each on 16 vCPUs (AMD EPYC, Intel Xeon).", "r²SCAN response to a field in VASP, 4 runs (97 to 104 atoms): 1,457 to 2,438 s each on 16 vCPUs (AMD EPYC).", "r²SCAN+rVV10 force constants in VASP, 4 runs (97 to 104 atoms): 453 to 1,020 s each on 16 vCPUs (AMD EPYC, Intel Xeon).", "r²SCAN+rVV10 elastic constants in VASP, 6 runs (97 to 104 atoms): 924 to 1,767 s each on 16 vCPUs (AMD EPYC, Intel Xeon).", "HSE06 levels in VASP, 4 runs (97 to 104 atoms): 206 to 435 s each on 16 vCPUs (AMD EPYC).", "r²SCAN optical spectrum in VASP, 4 runs (97 to 104 atoms): 909 to 1,387 s each on 16 vCPUs (AMD EPYC, Intel Xeon)."]}